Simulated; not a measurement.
{"fragment": "SiClF", "formula": "SiClF", "face": "Ti₅Si₃(0001)", "about": "Part of a network of reactions for the thermal atomic layer deposition of Ti5Si3 on itself. The slab was cut from the crystal at rev-vdW-DF2's lattice (a = 7.444, c = 5.105 Å), and is 7.7 Å thick, with its lowest 53% of atoms held and Si and Ti outermost. In rev-vdW-DF2 it had the lowest surface energy of 13 endings of 3 low-index faces that aren't polar, each in its smallest cell, at chemical potentials midway between those of the film's equilibria with its two neighbouring solids. It's a magnet in rev-vdW-DF2, with up to 0.3 μB on an atom, and the learned potentials that proposed its structures take no spin. In rev-vdW-DF2's tests of this slab with Cl, CO and an adatom, a finer k-mesh than the energies' moved an energy of adsorption by up to 0.005 eV (0.2%), and more held layers by 0.08 eV (3.8%), where the percentages are of those energies' mean size. The moments lie in the slab's held underside, and the calculated crystal has none. They vary by a few μB a cell with the method and the k-mesh, at little cost in energy. r²SCAN+rVV10 would make the clean slab a stronger magnet, and 10 meV an atom lower than without spin, but that state isn't used.", "method": "Plane-wave PAW DFT. rev-vdW-DF2 made the structures and vibrations, from starts that learned potentials proposed, and r²SCAN+rVV10, optB88-vdW and RPBE are single points on those structures. optB88-vdW is close kin to rev-vdW-DF2, so their agreement shows little, and RPBE has no dispersion, so it binds large fragments too weakly. A star marks what is adsorbed. Each fragment is alone in its cell on a clean face, where a film that grows is crowded and rough. Energies are electronic, with no zero-point energy unless they say so. The slab is Ti54Si36, with its lowest 48 atoms held, in a cell of 1.44 nm² by 25 Å, with a dipole correction. Its k-mesh is 2×2 shifted for structures and 3×3 shifted for energies, which are extrapolated from a Gaussian smearing of 0.2 eV. Each energy had a search for lower electronic states. rev-vdW-DF2's also tested for a magnet, and the other methods have spin only where it found one. Free molecules and solids were relaxed in rev-vdW-DF2 too, in cells and meshes of their own, and each method has one cutoff for them and the slab. Atoms count as bonded within 1.22 times the sum of their covalent radii plus 0.1 Å, and hollows of different stacking aren't told apart. Wavenumbers are with the slab held still, so by the reduced mass the stretch of a bond to one of its atoms is too low, by up to about half where that atom is much the lighter.", "search": "The learned potential PET-MAD relaxed 112 starts, which were made by docking it at random sites. It then tried 64 changes to the lowest. Another learned potential relaxed 144 more starts. DFT relaxed 2 of the proposed structures.", "known_errors": ["Against 9 binding energies of H, O and small molecules on Ru, Rh and Ir, derived from measurements, the mean absolute error was 0.33 eV (29% of the mean size) in rev-vdW-DF2, 0.49 (43%) in r²SCAN+rVV10, 0.33 (29%) in optB88-vdW and 0.29 (25%) in RPBE. In rev-vdW-DF2, all of them were too strong. RPBE's error is mostly that of NH₃ and two alkanes, which it binds too weakly or not at all. In rev-vdW-DF2, 7 differences between them of over 0.2 eV (0.61 on average) were 25% off, and 100% had the right sign. So rev-vdW-DF2 missed our pass mark (0.2 eV and 25%, with differences under 50% off and 85% right in sign). Trends between faces are barely tested. No measured case had a halogen, a precursor or a large ligand, or was on Mo or a compound.", "A random 75 early fragments were searched again, about three times as hard and from another seed. In rev-vdW-DF2 that found a state over 0.1 eV lower (3% of a mean formation energy) in 6 of them, by at most 0.8 eV. The larger ones among them had had about 50 to 65 starts on PET-MAD, where later ones have 112."], "first_starts_that_became_something_else_on_PET-MAD": {"SiF* + Cl*": 9, "Cl* + F* + Si*": 6}, "formation_energy_eV": {"reaction": "HF(g) + SiH4(g) + HCl(g) → SiClF* + 3 H2(g)", "rev-vdW-DF2": -3.77, "r²SCAN+rVV10": -3.85, "optB88-vdW": -3.8, "RPBE": -2.74, "range": "1.11 eV, 31% of their mean size (0.08 eV without RPBE)", "signs": "agree"}, "in_rev-vdW-DF2": {"bonded": "F to 1 Ti; Si to 3 Ti; Cl to 1 Ti", "bonds_to_the_slab_Å": {"F1–Ti(s)": [2.15], "Si2–Ti(s)": [2.42, 2.7, 2.77], "Cl3–Ti(s)": [2.52]}, "own_bonds_Å": {"F1–Si2": 1.75, "Si2–Cl3": 2.21}, "bader_charge_e": -0.99, "bader_charges_e": {"F1": -0.86, "Si2": 0.58, "Cl3": -0.71}, "work_function_eV": {"clean": 4.54, "with_it": 4.73}, "d_band_centre_of_the_bonded_atoms_when_clean_eV": 0.95, "moment_of_the_cell_μB": {"clean": 2.07, "with_it": 2.13}, "largest_move_of_a_slab_atom_Å": 0.16, "wavenumbers_cm-1": "94 116 169 178 219 228 255 381 561", "poses_and_their_eV_above_it_on_the_structures_mesh": [["F to 1 Ti; Si to 3 Ti; Cl to 1 Ti", 0.0], ["Si to 1 Si and 2 Ti; Cl to 1 Ti", 0.67]], "structure_Å": "F1 0.00 0.00 2.06; Si2 1.62 -0.58 1.74; Cl3 1.24 -2.63 2.46; Ti(s) -0.27 0.10 -0.07; Ti(s) 1.33 -2.66 -0.06; Ti(s) 2.94 0.12 -0.18"}, "doubts": ["Some of these results are doubtful; see the notes after them."], "notes_on_the_results": {"doubts": ["It has no spin in r²SCAN+rVV10, which would make the slab a stronger magnet. Its energy includes rev-vdW-DF2's change with spin less the clean slab's, of -0.01 eV.", "It had the program's warning on its electronic state: unconfirmed state."]}, "run_times": ["a search for a fragment's poses with the learned potential PET-MAD (93 atoms): 551 s on 16 vCPUs (Intel Xeon).", "relaxations with a learned potential, and not DFT (93 atoms): 20 s on one shared H100.", "rev-vdW-DF2 relaxation of a slab, 3 runs (90 to 93 atoms): 360 to 676 s each on 16 vCPUs (AMD EPYC, Intel Xeon).", "rev-vdW-DF2 single point on a slab, with a search for lower electronic states, 5 runs (90 to 93 atoms): 38 to 9,352 s each on 16 vCPUs (AMD EPYC, Intel Xeon).", "r²SCAN+rVV10 single point on a slab, with a search for lower electronic states, 2 runs (90 to 93 atoms): 334 to 409 s each on 16 vCPUs (Intel Xeon).", "optB88-vdW single point on a slab, with a search for lower electronic states, 2 runs (90 to 93 atoms): 889 to 1,356 s each on 16 vCPUs (AMD EPYC).", "RPBE single point on a slab, with a search for lower electronic states, 2 runs (90 to 93 atoms): 1,175 to 1,346 s each on 16 vCPUs (AMD EPYC, Intel Xeon).", "rev-vdW-DF2 force constants of an adsorbate by finite differences in the DFT code (93 atoms): 537 s on 16 vCPUs (AMD EPYC)."]}